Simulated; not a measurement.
{"formula": "C5H8N2O5", "space_group": "P-1", "property": "spin–orbit splittings at the band edges", "method": {"name": "r²SCAN with spin–orbit coupling", "program": "dft", "known_error": "In our tests on 11 semiconductors with no atom heavier than tellurium, r²SCAN's split-off energies were typically 5% under the measured ones (in Carrier and Wei, arXiv:cond-mat/0403409), while its gaps are usually too narrow, and its spin splittings have had only one test against measurement (Sakano et al., arXiv:1205.3005)."}, "notes": ["The bands, and so the gap, were made self-consistent with spin–orbit coupling, with no atom moved.", "The crystal has an inversion, which with time reversal keeps every level twofold, so no band's spins are split.", "Coordinates of k are in the reciprocal axes of the conventional cell.", "The remaining notes are on the crystal's structure and ground state.", "In a crystal of molecules, the gap in r²SCAN+rVV10 was typically 35 to 45% narrower than by G₀W₀ in our tests."], "values": {"r²SCAN_gap_without_the_coupling_eV": 4.79, "r²SCAN_gap_with_the_coupling_eV": 4.79, "valence_top_at": "zone-boundary point k = (0, 0, 0.5)", "conduction_bottom_at": "near k = (0.08, 0.17, −0.08)", "valence_spin_splitting_meV": 0, "valence_spin_splitting_coefficient_α_eV_Å": 0, "conduction_spin_splitting_meV": 0, "conduction_spin_splitting_coefficient_α_eV_Å": 0}, "structure": {"cell": {"a": 6.292, "b": 7.448, "c": 7.753, "alpha": 72.41, "beta": 80.93, "gamma": 76.26}, "sites": [["C", "2i", 0.0631, 0.3199, 0.344], ["C", "2i", 0.1736, 0.6779, 0.586], ["C", "2i", 0.3042, 0.3477, 0.7957], ["C", "2i", 0.3049, 0.7985, 0.8969], ["C", "2i", 0.3233, 0.5575, 0.7366], ["H", "2i", 0.1397, 0.7804, 0.1471], ["H", "2i", 0.2046, 0.823, 0.5373], ["H", "2i", 0.2097, 0.6118, 0.4739], ["H", "2i", 0.2146, 0.5396, 1.0128], ["H", "2i", 0.2409, 0.9918, 0.0428], ["H", "2i", 0.341, 0.1526, 0.313], ["H", "2i", 0.3622, 0.1234, 0.7092], ["H", "2i", 0.4933, 0.5626, 0.6801], ["O", "2i", 0.1337, 0.4678, 0.2724], ["O", "2i", 0.1856, 0.1466, 0.3644], ["O", "2i", 0.2474, 0.2651, 0.9519], ["O", "2i", 0.3586, 0.2675, 0.6614], ["O", "2i", 0.3971, 0.9027, 0.7584], ["N", "2i", 0.2381, 0.854, 0.0496], ["N", "2i", 0.2732, 0.6272, 0.896]], "relaxed_in": "r²SCAN+rVV10", "starting_structure": "a measured one from the Crystallography Open Database"}, "ground_state": {"method": "r²SCAN+rVV10", "program": "dft", "energy_above_hull_meV_per_atom": 107, "magnetic_order": "none"}, "notes_on_the_results": {"notes": ["Without the coupling, neither edge is a threefold level that lies clear of the other bands, so no split-off energy is given.", "The remaining notes are on the crystal's structure and ground state.", "Its volume ends 6% smaller than in the measured structure from which it began. The calculation leaves out thermal and zero-point expansion."]}, "run_times": {"this_property": ["r²SCAN single point, 2 runs (40 atoms): 7 s (36 k-points) and 17 s (140 k-points) on 16 vCPUs (AMD EPYC).", "r²SCAN single point with band energies, 2 runs (40 atoms, 36 k-points): 8 s (bands at 144 k-points) and 9 s (bands at 30 k-points) on 16 vCPUs (AMD EPYC).", "r²SCAN+SOC single point with band energies (40 atoms, 36 k-points, with a search for the band edges over many further k-points): 20 s on 16 vCPUs (AMD EPYC).", "Together these used 16 vCPU-minutes."]}}